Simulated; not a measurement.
{"formula": "AlSb", "space_group": "P6_3mc", "property": "effective masses", "method": {"name": "r²SCAN+rVV10 without spin–orbit coupling or phonons, as the bare bands' conductivity masses, averaged over each edge's carriers at 300 K", "program": "The DFT code and BoltzTraP2 26.3.1", "known_error": "In our tests against HSE06 with spin–orbit coupling, r²SCAN's mean masses were 8% off for the electrons of 12 semiconductors and 13% off for the holes of nine, which were mostly too light."}, "notes": ["A carrier's mass is the harmonic mean over directions.", "The distance to the next band is the least at one k-point, among the states within 0.1 eV of the edge.", "Spin–orbit coupling on its heavy atoms can change the masses markedly.", "Spin–orbit coupling splits a degenerate valence top, and can make the holes' density-of-states mass lighter.", "The remaining notes are on the crystal's structure and ground state.", "The gap in r²SCAN+rVV10 is typically 20 to 30% too narrow, by our tests.", "With spin–orbit coupling a gap in r²SCAN+rVV10 is usually too narrow, so it needn't be nearer the real one than the gap without."], "caution": "Some of these results are doubtful; see the notes after them.", "values": {"electron_mass_mₑ": 0.3, "electron_masses_by_direction_mₑ": {"in the ab plane": 0.27, "along c": 0.37}, "electron_density_of_states_mass_mₑ": 2.3, "effective_density_of_conduction_states_at_300_K_per_cm3": 8.6e+19, "conduction_bottom_at": "M", "distance_to_the_next_conduction_band_eV": 0.13, "hole_mass_mₑ": 0.57, "hole_masses_by_direction_mₑ": {"in the ab plane": 0.5, "along c": 0.81}, "hole_density_of_states_mass_mₑ": 0.92, "effective_density_of_valence_states_at_300_K_per_cm3": 2.2e+19, "valence_top_at": "Γ", "distance_to_the_next_valence_band_eV": 0.0}, "measured": ["Measured on AlSb (F-43m): electron mass 0.3 m_e (approximate).", "Measured on AlSb (F-43m): electron mass 0.29 m_e (conductivity, X minima).", "Measured on AlSb (F-43m): electron mass 0.3 m_e (mean value).", "Measured on AlSb (F-43m): electron mass 0.3 m_e (optical).", "Measured on AlSb (zincblende, F-43m): electron mass 0.39 m_e (X minimum).", "Measured on AlSb (zincblende, F-43m): electron mass 0.4 m_e.", "Measured on AlSb (F-43m): electron mass 0.39 m_e (300 K).", "Measured on AlSb (F-43m): hole mass 0.39 m_e.", "Measured on AlSb (F-43m): hole mass 0.4 m_e (mean value).", "Measured on AlSb (F-43m): hole mass 0.4 m_e.", "Measured on AlSb (zincblende, F-43m): hole mass 0.4 m_e (300 K)."], "structure": {"cell": {"a": 4.34, "c": 7.156}, "sites": [["Al", "2b", "1/3", "2/3", 0], ["Sb", "2b", "1/3", "2/3", 0.3736]], "relaxed_in": "r²SCAN+rVV10", "starting_structure": "a calculated one from the Materials Project"}, "ground_state": {"method": "r²SCAN+rVV10", "program": "dft", "energy_above_hull_meV_per_atom": 8, "magnetic_order": "none"}, "notes_on_the_results": {"notes": ["Two bands meet at the valence top.", "HSE06 puts the conduction bottom at Γ, so the electrons' masses may differ from these.", "The remaining notes are on the crystal's structure and ground state.", "The crystal lies 8 meV per atom above another structure of this formula, a measured one (COD 9008832) in space group F-43m."]}, "run_times": {"this_property": ["r²SCAN+rVV10 single point with band energies, 6 runs (4 atoms, 108 k-points): from 7 s (bands at 56 k-points) to 22 s (bands at 320 k-points) on 4 vCPUs (AMD EPYC), summing to 1.7 min.", "BoltzTraP2, band interpolation and Boltzmann transport (4 atoms, 5 bands, 716 irreducible k-points): 47 s on 4 vCPUs (Intel Xeon).", "Together these used 9.9 vCPU-minutes."]}}